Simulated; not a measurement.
{"formula": "Cr2MnRuN", "space_group": "Amm2", "property": "magnetic ground state among collinear orders", "method": {"name": "r²SCAN", "program": "dft", "known_error": "On metals of V to Ni other than oxides and halides in our tests, it told rightly whether a magnet has a net moment or is an antiferromagnet in 82 of 96, made strong magnets' net moments 14% too large on average, and gave moments to 13 of 22 that have no magnetic order. Its competing phases and elements may have used any of our builds. Put on one zero, their energies agreed within 0.13 meV per atom in nine of ten, but about one magnetic run in fifty ended in another state."}, "notes": ["The moments are spins alone, and a site's is that within a sphere whose radius is about 0.4 of its atom's shortest bond.", "Plain r²SCAN's moments in the antiferromagnetic metals that we tested were about right where the measured ones are large, but 1 to 2 μB too high where those are about 2 μB or less. Plain r²SCAN also gives moments, small or large, to many metals that have no magnetic order.", "r²SCAN puts the magnetic metals Cr, Fe and Co too low in energy beside many of their compounds, so this crystal's energy above the hull may be too high."], "caution": "Some of these results are doubtful; see the notes after them.", "values": {"magnetic_order": "antiferromagnetic", "kind_of_order_is_decided_in_this_method": true, "net_moment_μB_per_formula_unit": 0.0, "site_moments_μB": {"Cr": [1.92, -1.92], "Mn": [2.94, -2.94], "Ru": [0.38, -0.38], "N": [0.04, -0.04]}, "list_of_orders": [{"order": "Cr opposed to Mn (spins opposed in none of the Cr–Cr pairs at 2.72 Å, all of the Cr–Mn pairs at 2.73 Å, none of the bridged Cr–Cr pairs at 3.85 Å, none of the Mn–Mn pairs at 3.85 Å, none of the Cr–Cr pairs at 3.88 Å and none of the Mn–Mn pairs at 3.88 Å)", "energy_meV_per_magnetic_atom": 0}, {"order": "spins opposed in half of the Cr–Cr pairs at 2.72 Å, 3/4 of the Cr–Mn pairs at 2.73 Å, half of the bridged Cr–Cr pairs at 3.85 Å, half of the Mn–Mn pairs at 3.85 Å, none of the Cr–Cr pairs at 3.88 Å and none of the Mn–Mn pairs at 3.88 Å", "energy_meV_per_magnetic_atom": 19.9}, {"order": "the ground state's order (spins opposed in half of the Cr–Cr pairs at 2.72 Å, half of the Cr–Mn pairs at 2.73 Å, all of the bridged Cr–Cr pairs at 3.85 Å, all of the Mn–Mn pairs at 3.85 Å, none of the Cr–Cr pairs at 3.88 Å and none of the Mn–Mn pairs at 3.88 Å)", "energy_meV_per_magnetic_atom": 30}, {"order": "spins opposed in half of the Cr–Cr pairs at 2.72 Å, half of the Cr–Mn pairs at 2.73 Å, all of the bridged Cr–Cr pairs at 3.85 Å, all of the Mn–Mn pairs at 3.85 Å, all of the Cr–Cr pairs at 3.88 Å and all of the Mn–Mn pairs at 3.88 Å", "energy_meV_per_magnetic_atom": 53}]}, "structure": {"cell": {"a": 3.913, "b": 5.494, "c": 5.483}, "sites": [["Cr", "4d", 0, 0.2408, 0], ["Mn", "2b", 0.5, 0, 0.2867], ["Ru", "2b", 0.5, 0, 0.7822], ["N", "2a", 0, 0, 0.2591]], "relaxed_in": "r²SCAN", "starting_structure": "a calculated one from the Alexandria database"}, "ground_state": {"method": "r²SCAN", "program": "dft", "energy_above_hull_meV_per_atom": 213}, "notes_on_the_results": {"notes": ["By their coarse meshes of k-points, the list's energies can be several meV off.", "The crystal's relaxation began in space group P4/mmm with 5 atoms in the primitive cell, and didn't keep that symmetry.", "Spins are parallel out to 2.65 Å, and opposed in all of the Cr–Mn pairs at 2.69 Å and in all of the Cr–Cr pairs at 2.74 Å. The spins form (001) layers 1.2 to 1.6 Å apart, two up and two down. In the usual tetragonal axes of the undistorted crystal, they are (110) layers. The pairs that N bridges at over 140° are Cr–N–Cr at 3.88 Å (176°), all opposed; and Mn–N–Mn at 3.91 Å (171°), all parallel.", "This is the lowest state found from 15 collinear starts. The list's distances and energies, per Cr or Mn atom, are from rougher runs with fewer k-points, on the structure relaxed from parallel spins. With the two compared states relaxed and with the full k-points, this state lies 12.3 meV per Cr or Mn atom below the state that parallel spins led to. The order that is lowest in the list ends 12.3 meV per Cr or Mn atom above this one. Some spins of a parallel start turned over by themselves, so there is no relaxed parallel state to compare with. The list leaves out further states, from +48 up.", "This order ends lower than in the list, after a relaxation that shifts atoms by up to 0.11 Å."]}}